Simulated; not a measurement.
{"formula": "La2MgIr4Ge3", "space_group": "P-4m2", "property": "orbital make-up of the electronic states", "method": {"name": "r²SCAN, with Löwdin's projections of the states", "program": "our DFT code", "known_error": "In our tests on 61 crystals, our DFT code and VASP agreed within 0.05 eV on a centre and 1 point on a share nine times in ten, but another choice of orbitals often changes a share by 10 to 60% of itself, and typically moves a centre by 0.1 eV, or by 0.3 for an early metal's d and 0.7 for a metal's p."}, "notes": ["Our DFT code projects the states on free atoms' orbitals, made orthogonal by Löwdin's method, and our own script averages over energy, so counts and shares are approximate.", "A shell's centre is the mean energy of the middle 80% of its filled states, over all its element's atoms, and its marks are the means around their 10% and 90% points. Its count includes its share of the bonds, so a formally empty shell has one too.", "Energies are from the Fermi level, and states are counted down to −12 eV, or −17 for La 5d, Ge 4s and Ge 4p. A shell may have gaps between its marks, so its centre is a mean and needn't be a level. Weight in a distant band can pull a mark far out, and the centre too.", "Densities of states are of both spins, and are converged to about 5%, except beside narrow peaks and in dips. Those at the Fermi level are averaged over about 0.1 eV, so beside a steep edge they take in its tail.", "The rest of the states lies in shells that aren't named, such as most elements' outer s, or in no orbital, as between the atoms. Most metals' empty p shells aren't projected on, so their neighbours' counts and shares take in part of that weight.", "The d shell of La is wide enough to take in part of the neighbours' states, so its weight in the filled states and at the Fermi level can be too high.", "The f shell of La is empty in the free atom, so its count is mixed in from other states, and its weight in the filled states and at the Fermi level depends much on the projection.", "These states are calculated without spin–orbit coupling, which would split Ir 5d."], "values": {"filled_shells": {"La 5d": {"electrons_per_atom": 2.1, "centre_eV": -2.96, "lower_mark_eV": -7.6, "upper_mark_eV": -0.4}, "La 4f": {"electrons_per_atom": 0.2, "centre_eV": -2.1, "lower_mark_eV": -4.6, "upper_mark_eV": -0.3}, "Ir 5d": {"electrons_per_atom": 8.2, "centre_eV": -2.87, "lower_mark_eV": -5.0, "upper_mark_eV": -1.4}, "Ge 4s": {"electrons_per_atom": 1.4, "centre_eV": -9.5, "lower_mark_eV": -10.5, "upper_mark_eV": -4.3}, "Ge 4p": {"electrons_per_atom": 2.9, "centre_eV": -3.97, "lower_mark_eV": -6.0, "upper_mark_eV": -0.9}}, "states_at_the_fermi_level_per_eV_per_atom": 0.64, "mean_states_per_eV_per_atom_in_ranges_from_the_fermi_level": {"−1.5 to 0 eV": 0.47, "−0.3 to 0 eV": 0.51, "0 to 0.3 eV": 0.58, "0 to 1.5 eV": 0.55}, "shares_at_the_fermi_level_percent": {"Ir 5d": 31, "La 5d": 28, "Ge 4p": 25, "La 4f": 3, "Ge 4s": 2, "the rest": 11}, "states_at_the_fermi_level_per_eV_per_atom_of_its_element": {"La 5d": 0.89, "La 4f": 0.11, "Ir 5d": 0.5, "Ge 4s": 0.05, "Ge 4p": 0.53}}, "structure": {"cell": {"a": 4.211, "c": 10.675}, "sites": [["La", "2g", 0, 0.5, 0.2516], ["Mg", "1a", 0, 0, 0], ["Ir", "1c", 0.5, 0.5, 0.5], ["Ir", "1d", 0, 0, 0.5], ["Ir", "2g", 0, 0.5, 0.857], ["Ge", "1b", 0.5, 0.5, 0], ["Ge", "2g", 0, 0.5, 0.6245]], "relaxed_in": "r²SCAN", "starting_structure": "a calculated one from the Alexandria database"}, "ground_state": {"method": "r²SCAN", "program": "our DFT code", "energy_above_hull_meV_per_atom": 0, "magnetic_order": "none"}, "notes_on_the_results": {"notes": ["Within 1.5 eV of the Fermi level the density of states, per eV and atom and averaged over about 0.1 eV, is highest (0.83) at the lower end of that range. Within 1.5 eV of the Fermi level it is lowest (0.37) at +0.55 eV."]}, "run_times": {"this_property": ["Our DFT code, r²SCAN single point with density of states (10 atoms, 324 k-points, 1,536-point k-mesh for the density of states): 35 s on 16 vCPUs (AMD EPYC)."]}}